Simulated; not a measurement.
{"formula": "AgInSeS", "space_group": "I2_12_12_1", "property": "phonon spectrum", "method": {"name": "harmonic phonons by finite displacements in r²SCAN+rVV10", "program": "The DFT code for the forces and phonopy 4.13 for the interpolation, with our own scripts for the force constants and sums", "known_error": "In our tests of r²SCAN on insulators without moments, the highest optical frequency at Γ, without any longitudinal shift, was typically 1.3% from the measured one (91 crystals) and the entropy at 298 K 1.2% (62), with nine in ten within about 6 and 4%, but one soft polar mode was 30% too low."}, "notes": ["The force constants are from frozen waves at 5 distinct wavevectors, on a superlattice that is at least 11 Å across.", "The LO–TO splitting is from Born charges and ε∞ found by perturbation theory with r²SCAN.", "The optical frequencies at Γ are without the shift of the longitudinal modes.", "The sums over the modes are given whether or not the crystal survives to each temperature, and leave out anharmonicity and thermal expansion.", "An instability between the calculated wavevectors could be missed, as could a weak one to a uniform strain.", "The Debye temperature is that of a Debye spectrum with the same mean frequency, and can lie far from the usual one, which rests on the sound waves.", "Wavevectors q are in the reciprocal axes of the conventional cell.", "The remaining notes are on the crystal's structure and ground state.", "r²SCAN+rVV10 puts Cu's and Ag's filled d levels too high, so such a compound's gap is typically 0.6 to 1.1 eV too narrow, and can close."], "caution": "Some of these results are doubtful; see the notes after them.", "structure": {"cell": {"a": 5.875, "b": 6.081, "c": 11.544}, "sites": [["Ag", "4c", 0, 0.25, 0.1054], ["In", "4c", 0, 0.25, 0.6253], ["Se", "4a", 0.757, 0, 0.25], ["S", "4b", 0.25, 0.9792, 0]], "relaxed_in": "r²SCAN+rVV10", "starting_structure": "a calculated one from the Materials Project"}, "values": {"has_imaginary_modes": null, "highest_frequency_cm-1": 331, "optical_frequencies_at_gamma_cm-1": [4, 32, 45, 52, 65, 68, 102, 131, 132, 146, 147, 189, 199, 204, 217, 226, 227, 283, 290, 308, 314], "highest_longitudinal_frequency_at_gamma_cm-1": 331, "frequencies_at_zone_boundary_cm-1": {"q = (0, 0, 1)": [19, 30, 35, 37, 45, 45, 46, 51, 95, 95, 107, 139, 144, 153, 182, 213, 217, 219, 224, 231, 287, 287, 307, 329], "q = (1/2, 0, 1/2)": [24, 30, 31, 43, 51, 54, 62, 65, 89, 98, 119, 122, 142, 151, 182, 206, 210, 213, 231, 235, 286, 288, 316, 321], "q = (1/2, 1/2, 0)": [24, 25, 31, 34, 39, 39, 58, 60, 96, 102, 119, 127, 146, 148, 190, 197, 215, 217, 226, 229, 284, 287, 313, 317], "q = (0, 1/2, 1/2)": [24, 26, 40, 41, 46, 56, 58, 64, 95, 98, 118, 119, 149, 149, 190, 194, 208, 214, 225, 245, 286, 296, 313, 314]}, "dispersion_cm-1": {"(ζ, 0, 0)": {"ζ = 0": [0, 0, 0, 4, 32, 45, 52, 65, 69, 105, 131, 132, 146, 147, 189, 199, 217, 217, 226, 231, 283, 290, 314, 327], "ζ = 1/4*": [16, 19, 27, 33, 45, 46, 56, 65, 68, 105, 125, 128, 143, 151, 186, 203, 212, 217, 228, 231, 284, 290, 315, 325], "ζ = 1/2*": [24, 28, 36, 38, 49, 58, 61, 67, 83, 105, 111, 127, 142, 152, 182, 205, 211, 213, 230, 235, 286, 289, 315, 322], "ζ = 3/4*": [23, 30, 35, 38, 49, 51, 54, 61, 94, 98, 106, 135, 145, 151, 182, 208, 209, 218, 229, 235, 286, 288, 311, 325], "ζ = 1": [19, 30, 35, 37, 45, 45, 46, 51, 95, 95, 107, 139, 144, 153, 182, 213, 217, 219, 224, 231, 287, 287, 307, 329]}, "(0, ζ, 0)": {"ζ = 0": [0, 0, 0, 6, 32, 45, 52, 65, 68, 102, 131, 132, 147, 151, 189, 199, 204, 226, 227, 231, 290, 298, 308, 314], "ζ = 1/4*": [18, 20, 25, 37, 47, 48, 53, 64, 66, 102, 124, 131, 147, 150, 191, 195, 208, 215, 229, 239, 289, 298, 308, 314], "ζ = 1/2*": [28, 29, 36, 40, 50, 53, 55, 63, 92, 100, 119, 121, 147, 150, 188, 195, 207, 214, 226, 245, 285, 299, 311, 315], "ζ = 3/4*": [24, 37, 39, 40, 43, 44, 51, 58, 96, 103, 108, 130, 145, 152, 184, 205, 211, 218, 222, 240, 283, 296, 309, 323], "ζ = 1": [19, 30, 35, 37, 45, 45, 46, 51, 95, 95, 107, 139, 144, 153, 182, 213, 217, 219, 224, 231, 287, 287, 307, 329]}, "(0, 0, ζ)": {"ζ = 0": [0, 0, 0, 4, 32, 45, 52, 65, 68, 102, 131, 132, 146, 154, 189, 204, 214, 217, 227, 229, 283, 290, 308, 331], "ζ = 1/4": [3, 13, 16, 25, 33, 45, 52, 62, 68, 103, 129, 132, 146, 154, 188, 205, 215, 217, 227, 229, 283, 290, 308, 331], "ζ = 1/2*": [11, 19, 25, 34, 38, 49, 55, 57, 64, 104, 122, 135, 145, 153, 185, 208, 216, 217, 226, 230, 285, 289, 307, 330], "ζ = 3/4*": [17, 27, 35, 36, 37, 47, 50, 58, 76, 106, 110, 138, 144, 153, 183, 211, 217, 218, 224, 230, 286, 288, 307, 329], "ζ = 1": [19, 30, 35, 37, 45, 45, 46, 51, 95, 95, 107, 139, 144, 153, 182, 213, 217, 219, 224, 231, 287, 287, 307, 329]}}, "density_of_states": {"bin_width_cm-1": 20, "percent_of_modes": [1, 15, 13, 5, 3, 7, 5, 8, 0, 6, 11, 8, 1, 0, 8, 6, 2]}, "mean_frequency_cm-1": 148, "mean_frequency_by_element_cm-1": {"Ag": 69, "In": 123, "Se": 149, "S": 249}, "debye_temperature_of_the_mean_frequency_K": 283, "widest_gap_cm-1": 38, "branch_groups": [{"branches": 14, "range_cm-1": [0, 154], "kinetic_energy_percent": {"Ag": 41, "In": 30, "Se": 24}}, {"branches": 6, "range_cm-1": [182, 245], "kinetic_energy_percent": {"Se": 44, "S": 31, "In": 22}}, {"branches": 2, "range_cm-1": [283, 299], "kinetic_energy_percent": {"S": 85, "In": 13}}, {"branches": 2, "range_cm-1": [307, 331], "kinetic_energy_percent": {"S": 88, "In": 12}}], "zero_point_energy_meV_per_atom": 27.5, "vibrational_free_energy_meV_per_atom": {"50 K": 26, "100 K": 18, "200 K": -8, "298 K": -46, "600 K": -205, "1000 K": -475}, "vibrational_entropy_J_per_K_mol_atoms": {"50 K": 9.0, "100 K": 18.5, "200 K": 32.2, "298 K": 41.3, "600 K": 58.2, "1000 K": 70.9}, "isochoric_heat_capacity_J_per_K_mol_atoms": {"50 K": 10.5, "100 K": 17.0, "200 K": 22.1, "298 K": 23.5, "600 K": 24.6, "1000 K": 24.8}, "isochoric_specific_heat_at_298_K_J_per_g_K": 0.282, "mean_on_site_force_constant_N_per_m": {"Ag": 48, "In": 148, "Se": 123, "S": 129}, "rms_displacement_along_one_axis_at_298_K_Å": null, "rms_displacement_along_one_axis_at_0_K_Å": null, "rms_displacement_by_axis_at_298_K_Å": null}, "ground_state": {"method": "r²SCAN+rVV10", "program": "dft", "energy_above_hull_meV_per_atom": 5, "magnetic_order": "none"}, "notes_on_the_results": {"notes": ["No mode is imaginary at the wavevectors that were calculated. Between them the interpolation dips to 5i cm⁻¹ in a few modes, which is probably its own error. Calculated directly at q = (0, 0, 1/4), where it gave 3i, the lowest mode is 3 cm⁻¹.", "The mode of 4 cm⁻¹ at Γ is within the calculation's noise of zero, and so might be imaginary.", "The zone's boundary is listed only where a wave doubles the cell. The softest mode there has 77% of its kinetic energy on Ag and 22% on Se. Ag moves furthest.", "The displacements are unsettled and may be far off, and the sums at 50 to 200 K are less sure than the rest, since they rest on the longest waves, which the interpolation makes too soft.", "The dispersion's lines are in the reciprocal axes of the conventional cell, and run from Γ up to the wave that doubles the primitive cell. A point with * is interpolated, which is least sure for the lowest branches, and can make a real mode imaginary. At ζ = 0 the longitudinal modes have their shift for that direction. Here the interpolation may well make the lowest modes too soft."]}, "run_times": {"this_property": ["r²SCAN+rVV10 single point, 2 runs (8 atoms): 38 s (392 k-points) and 39 s (256 k-points) on 4 vCPUs (AMD EPYC).", "r²SCAN+rVV10 single point, 65 runs: from 17 s (8 atoms, 256 k-points) to 6.3 min (64 atoms, 49 k-points) on 16 vCPUs, summing to 66 min.", "r²SCAN DFPT permittivity and Born charges with their ground state (8 atoms, 200 k-points, further k-points of its own for the field's response): 53 s on 16 vCPUs (AMD EPYC).", "phonopy, phonon spectrum and thermal properties from given force constants (8 atoms): 3 s on 4 vCPUs (AMD EPYC).", "phonopy, phonon density of states from given force constants (8 atoms): 2 s on 4 vCPUs (AMD EPYC).", "phonopy, phonon dispersion from given force constants (8 atoms): 2 s on 4 vCPUs (AMD EPYC).", "Together these used 18 vCPU-hours."]}}